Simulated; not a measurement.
{"formula": "CaSnCl6", "space_group": "C2/m", "property": "orbital make-up of the electronic states", "method": {"name": "r²SCAN+rVV10, with Löwdin's projections of the states", "program": "our DFT code", "known_error": "In our tests on 61 crystals, our DFT code and VASP agreed within 0.05 eV on a centre and 1 point on a share nine times in ten, but another choice of orbitals often changes a share by 10 to 60% of itself, and typically moves a centre by 0.1 eV, or by 0.3 for an early metal's d and 0.7 for a metal's p."}, "notes": ["Our DFT code projects the states on free atoms' orbitals, made orthogonal by Löwdin's method, and our own script averages over energy, so counts and shares are approximate.", "A shell's centre is the mean energy of the middle 80% of its filled states, over all its element's atoms, and its marks are the means around their 10% and 90% points. Its count includes its share of the bonds, so a formally empty shell has one too.", "Energies are from the valence-band top, and states are counted down to −17 eV. A shell may have gaps between its marks, so its centre is a mean and needn't be a level. Weight in a distant band can pull a mark far out, and the centre too.", "The shares of the highest filled and the lowest empty state are means over any states that are degenerate with them. Those within 0.3 eV can differ, since a flatter band nearby can outweigh that state.", "The rest of the states lies in shells that aren't named, such as most elements' outer s, or in no orbital, as between the atoms. Most metals' empty p shells aren't projected on, so their neighbours' counts and shares take in part of that weight.", "The empty d shell of Ca is projected on for the shares, and not for the counts.", "The d shell of Ca is wide enough to take in part of the neighbours' states, so its weight in the filled states can be too high.", "These states are calculated without spin–orbit coupling, which would split Sn 5p.", "The remaining notes are on the crystal's structure and ground state.", "The gap of a halide in r²SCAN+rVV10 is typically 25 to 35% too narrow, by our tests."], "structure": {"cell": {"a": 6.5, "b": 10.796, "c": 6.391, "beta": 106.38}, "sites": [["Ca", "2a", 0, 0, 0], ["Sn", "2d", 0, 0.5, 0.5], ["Cl", "4i", 0.2507, 0, 0.7248], ["Cl", "8j", 0.2147, 0.3399, 0.7339]], "relaxed_in": "r²SCAN+rVV10", "starting_structure": "a calculated one from the Alexandria database"}, "values": {"filled_shells": {"Sn 5s": {"electrons_per_atom": 1.0, "centre_eV": -7.89, "lower_mark_eV": -14.6, "upper_mark_eV": -6.1}, "Sn 5p": {"electrons_per_atom": 1.7, "centre_eV": null, "lower_mark_eV": null, "upper_mark_eV": -3.1}, "Cl 3p": {"electrons_per_atom": 5.5, "centre_eV": -1.37, "lower_mark_eV": -3.4, "upper_mark_eV": -0.3}}, "shares_within_0.3_eV_of_the_valence_band_top_percent": {"Cl 3p": 99, "Ca 3d": 1}, "shares_within_0.3_eV_of_the_conduction_band_bottom_percent": {"Sn 5s": 41, "Cl 3p": 40, "Ca 3d": 9, "the rest": 11}, "shares_of_the_highest_filled_state_percent": {"Cl 3p": 100}, "shares_of_the_lowest_empty_state_percent": {"Sn 5s": 40, "Cl 3p": 35, "Ca 3d": 9, "the rest": 17}}, "ground_state": {"method": "r²SCAN+rVV10", "program": "our DFT code", "energy_above_hull_meV_per_atom": 20, "magnetic_order": "none"}, "notes_on_the_results": {"notes": ["Part of Sn 5p lies far down, among the s bands, which pull its lower mark down to −13.9 eV, and can pull its centre too, which comes out at −6.98 eV, so neither is given as a value."]}, "run_times": {"this_property": ["Our DFT code, r²SCAN+rVV10 single point with density of states, 2 runs (8 atoms, 100 k-points, 1,089-point k-mesh for the density of states): 11 to 41 s each on 16 vCPUs.", "Of these, the runs added for the analysis of the shells (methods run: r²SCAN+rVV10) used 2.9 vCPU-minutes.", "Of these, the runs added for the analysis of the band edges (methods run: r²SCAN+rVV10) used 11 vCPU-minutes.", "A calculation may also rest on runs that weren't added for it."]}}